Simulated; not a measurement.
{"formula": "K2Ru3O8", "space_group": "C2/m", "property": "orbital make-up of the electronic states", "method": {"name": "r²SCAN, with Löwdin's projections of the states", "program": "our DFT code", "known_error": "In our tests on 61 crystals, our DFT code and VASP agreed within 0.05 eV on a centre and 1 point on a share nine times in ten, but another choice of orbitals often changes a share by 10 to 60% of itself, and typically moves a centre by 0.1 eV, or by 0.3 for an early metal's d and 0.7 for a metal's p."}, "notes": ["Our DFT code projects the states on free atoms' orbitals, made orthogonal by Löwdin's method, and our own script averages over energy, so counts and shares are approximate.", "A shell's centre is the mean energy of the middle 80% of its filled states, over all its element's atoms, and its marks are the means around their 10% and 90% points. Its count includes its share of the bonds, so a formally empty shell has one too.", "What a shell has below the lowest energy that is counted, as in the 2s bands of N, O and F, is left out, so its count can be short.", "Energies are from the valence-band top, and states are counted down to −12 eV, or −17 for K 3p. A shell may have gaps between its marks, so its centre is a mean and needn't be a level. Weight in a distant band can pull a mark far out, and the centre too.", "The shares of the highest filled and the lowest empty state are means over any states that are degenerate with them. Those within 0.3 eV can differ, since a flatter band nearby can outweigh that state.", "The rest of the states lies in shells that aren't named, such as most elements' outer s, or in no orbital, as between the atoms. Most metals' empty p shells aren't projected on, so their neighbours' counts and shares take in part of that weight.", "The remaining notes are on the crystal's structure and ground state.", "r²SCAN can choose the wrong magnetic order, or give one to a crystal that really has none."], "caution": "The crystal's structure or ground state is in some doubt; see the notes after the results.", "values": {"filled_shells": {"K 3p": {"electrons_per_atom": 6.0, "centre_eV": -12.68, "lower_mark_eV": -12.8, "upper_mark_eV": -12.6}, "Ru 4d": {"electrons_per_atom": 5.7, "centre_eV": -4.15, "lower_mark_eV": -7.0, "upper_mark_eV": -0.6}, "O 2p": {"electrons_per_atom": 4.8, "centre_eV": -4.0, "lower_mark_eV": -6.6, "upper_mark_eV": -1.6}}, "shares_within_0.3_eV_of_the_valence_band_top_percent": {"Ru 4d": 65, "O 2p": 32, "the rest": 3}, "shares_within_0.3_eV_of_the_conduction_band_bottom_percent": {"Ru 4d": 67, "O 2p": 29, "the rest": 4}, "shares_of_the_highest_filled_state_percent": {"Ru 4d": 70, "O 2p": 27, "the rest": 2}, "shares_of_the_lowest_empty_state_percent": {"Ru 4d": 68, "O 2p": 28, "the rest": 4}}, "structure": {"cell": {"a": 12.583, "b": 6.249, "c": 5.175, "beta": 108.93}, "sites": [["K", "4i", 0.2726, 0, 0.8302], ["Ru", "2a", 0, 0, 0], ["Ru", "4h", 0, 0.2641, 0.5], ["O", "4i", 0.0804, 0, 0.3966], ["O", "4i", 0.4047, 0, 0.5203], ["O", "8j", 0.0837, 0.2167, 0.8799]], "relaxed_in": "r²SCAN", "starting_structure": "a calculated one from the Alexandria database"}, "ground_state": {"method": "r²SCAN", "program": "our DFT code", "energy_above_hull_meV_per_atom": 52, "magnetic_order": "antiferromagnetic"}, "notes_on_the_results": {"notes": ["The highest energy at which K 3p holds most of the states is −12.51 eV, and the next band begins 5.05 eV above that.", "The remaining notes are on the crystal's structure and ground state.", "Without a U, the gap in r²SCAN of a compound with moments on an open d shell can be several times too narrow.", "The ground state leaves out spin–orbit coupling, which is strong on Ru, and can change or remove the moments, and with them the order and any gap."]}, "run_times": {"this_property": ["Our DFT code, r²SCAN single point with density of states (26 atoms, 90 k-points, 540-point k-mesh for the density of states, spin-polarised): 2.8 min on 16 vCPUs (Intel Xeon)."]}}